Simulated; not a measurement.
{"formula": "BaAgAuSiTe4", "space_group": "C2", "property": "band gap", "method": {"name": "HSE06, without phonons or spin–orbit coupling, but for the values that name the coupling", "program": "dft", "known_error": "In our tests on 80 compounds of Cu or Ag, HSE06 missed the measured gap by 0.35 eV on average, and was usually too narrow."}, "notes": ["The change that spin–orbit coupling makes to the gap is from HSE06 made self-consistent with it.", "Coordinates of k are in the reciprocal axes of the conventional cell."], "values": {"band_gap_eV": 0.43, "gap_type": "direct", "valence_top_at": "zone-boundary point k = (0, 1, 0)", "conduction_bottom_at": "zone-boundary point k = (0, 1, 0)", "least_direct_gap_eV": 0.43, "band_gap_with_spin_orbit_eV": 0.45, "least_direct_gap_with_spin_orbit_eV": 0.45}, "structure": {"cell": {"a": 10.66, "b": 8.776, "c": 7.334, "beta": 131.82}, "sites": [["Ag", "2a", 0, 0, 0], ["Ba", "2b", 0, 0.6621, 0.5], ["Au", "2a", 0, 0.3273, 0], ["Si", "2b", 0, 0.1592, 0.5], ["Te", "4c", 0.1858, 0.3233, 0.8836], ["Te", "4c", 0.1899, -0.0048, 0.494]], "relaxed_in": "r²SCAN+rVV10", "starting_structure": "a calculated one from the Open Quantum Materials Database"}, "ground_state": {"method": "r²SCAN+rVV10", "program": "dft", "energy_above_hull_meV_per_atom": 33, "band_gap_eV": 0.25, "band_gap_with_spin_orbit_eV": 0.23, "magnetic_order": "none"}, "notes_on_the_results": {"notes": ["The coupling changes the ground state's gap, and its direct gaps on average, by so little that the bands are taken not to be inverted by it."]}, "run_times": {"this_property": ["HSE06 single point with band energies, 6 runs (8 atoms): from 26 s (3×3×3 k-mesh, bands at 5 k-points) to 53 s (60 k-points, bands at 4 k-points) on 16 vCPUs (AMD EPYC), summing to 3.9 min.", "HSE06 single point, 3 runs (8 atoms): from 46 s (3×3×3 k-mesh) to 2.3 min (60 k-points) on 16 vCPUs (AMD EPYC), summing to 4.3 min.", "HSE06+SOC single point with band energies, 2 runs (8 atoms, 45 k-points): 3.2 min (bands at 5 k-points) and 3.4 min (bands at 3 k-points) on 32 vCPUs (AMD EPYC).", "Together these used 5.7 vCPU-hours."]}}